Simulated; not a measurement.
{"formula": "Sr2ScSbO6", "space_group": "P2_1/c", "property": "band gap", "method": {"name": "HSE06, without phonons or spin–orbit coupling, but for the values that name the coupling", "program": "dft"}, "notes": ["The change that spin–orbit coupling makes to the gap is from HSE06 made self-consistent with it.", "Coordinates of k are in the reciprocal axes of the conventional cell."], "structure": {"cell": {"a": 5.7, "b": 5.689, "c": 9.848, "beta": 125.3}, "sites": [["Sr", "4e", 0.254, 0.0166, 0.7503], ["Sc", "2a", 0, 0, 0], ["Sb", "2d", 0.5, 0, 0.5], ["O", "4e", 0.2001, 0.0074, 0.2568], ["O", "4e", 0.2642, 0.7213, 0.0296], ["O", "4e", 0.3098, 0.2333, 0.0297]], "relaxed_in": "r²SCAN", "starting_structure": "a calculated one from the Materials Project"}, "values": {"band_gap_eV": 5.71, "gap_type": "direct", "valence_top_at": "Γ", "conduction_bottom_at": "Γ", "least_direct_gap_eV": 5.71, "band_gap_with_spin_orbit_eV": 5.71, "least_direct_gap_with_spin_orbit_eV": 5.71}, "ground_state": {"method": "r²SCAN", "program": "dft", "energy_above_hull_meV_per_atom": 0, "band_gap_eV": 4.54, "band_gap_with_spin_orbit_eV": 4.54, "magnetic_order": "none"}, "notes_on_the_results": {"notes": ["The valence bands are as high at the zone-boundary point k = (0.5, 0.5, −0.5), to within 0.01 eV."], "on_the_method": {"known_error": "In our tests on crystals other than halides to which it gave 4 to 6 eV, HSE06 missed 14 measured band gaps by 0.4 eV on average, nearly always too narrow, and 28 edges of absorption by as much, either way."}}, "run_times": {"this_property": ["HSE06 single point with band energies, 2 runs (20 atoms): 37 s (18 k-points, bands at 1 k-point) and 96 s (24 k-points, bands at 3 k-points) on 16 vCPUs (AMD EPYC).", "HSE06+SOC single point with band energies (20 atoms, 18 k-points, bands at 1 k-point): 3.7 min on 32 vCPUs (AMD EPYC).", "Together these used 2.5 vCPU-hours."]}}